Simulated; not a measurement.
{"property": "capture of carriers at a defect's level", "host": "wurtzite GaN", "formula": "GaN", "space_group": "P6_3mc", "defect": "an interstitial Co", "symbol": "Co_i", "level": "(+2/+1)", "series": ["Capture at the levels of Co_i in wurtzite GaN", "Capture at the (+2/+1) level of Co_i in wurtzite GaN, alone and with a neighbouring defect", "Capture at the (+2/+1) level of interstitials in wurtzite GaN", "Capture at the (+2/+1) level of interstitial Co, in several hosts"], "method": "Every value is calculated by DFT, and not measured, in our plane-wave PAW DFT code. Each is under its method's name: the screened hybrid HSE06; DD-r²SCAN, which is r²SCAN with a share of 1/ε∞ = 0.184 of unscreened exact exchange; the middle-range hybrid HISS; or plain r²SCAN, whose gap is too narrow. The cell has 156 sites, on r²SCAN's lattice, with one mean-value k-point and smooth cutoffs centred on 480 eV (HSE06 and HISS) and 510 eV (DD-r²SCAN and r²SCAN). Each charge's start came from a search of many sites, shapes and spins in r²SCAN and HSE06. HSE06 relaxed those starts. To find two states that a downhill path joins, one charge's structure is then given the other charge and relaxed. Each method relaxed both states at those spins, and followed each along the line through the minima, with closed shells kept unpolarised. Lower electronic states were searched for at both minima's structures, and not at the other points. The points take a looser SCF tolerance than the default, which moved a test's energy by under 0.2 meV. Where the carrier leaves its orbital on the defect, the difference of the two curves is extended as a straight line. Levels have Kumagai and Oba's correction (Phys. Rev. B 89, 195205), and count from that method's own band edges. The ions beyond the cell are added, as a second vibration that a point charge displaces, to the relaxation energies, Huang–Rhys factors, light, barriers and cross-sections. Cross-sections follow Alkauskas, Yan and Van de Walle (Phys. Rev. B 90, 075202), on each method's anharmonic curves. All take HSE06's electron–phonon coupling with the bands within 26 meV of the edge, uncorrected for the cell's charge, and a point charge's Sommerfeld factor at HSE06's harmonic mean mass. That analysis is by our own code. There is no spin–orbit coupling, dispersion term, vibrational entropy or narrowing of the gap by vibrations.", "lab_check": {"result": "This kind missed most of the marks that were set before it was compared with measurements. Only its levels passed. The figures are HSE06's, mostly for Si, Ge and GaN, and no gate oxide or silicon nitride was checked.", "levels": "Passed in HSE06 and DD-r²SCAN, and missed in the other two. 55 of 57 were found, and missed by 0.13 eV on average (10% of the gap), and by up to 0.67. DD-r²SCAN's missed by 0.13, HISS's by 0.18 and r²SCAN's by 0.28. Differences within a host missed by 0.14 eV, which is 90% of their mean size, though those over 0.2 eV had the right sign in 93% of pairs. The only three in oxides (Ga₂O₃ and ZnO) were all about 0.4 eV too shallow (34 to 71% of their depth). HSE06's gaps of GaN and AlN are 8% too narrow, and the other hybrids' 5 to 16% too wide. Oxides' gaps may be further off.", "relaxation_energies": "Missed. 20 were too large by 0.17 eV on average (53% of the measured mean), as an offset and not a factor, and the other hybrids' were larger still. In GaN about 0.07 eV of that comes from how the measured ones are defined. Changes within a host were good to 28%, and those over 0.1 eV had the right sign in 96% of pairs. Ten phonon energies were 37% too low, largely as they leave out the ions beyond the cell.", "light": "Missed. All 16 energies were too low, by 0.45 eV on average (17%; DD-r²SCAN's missed by 12% and HISS's by 11%) and by up to 1.3 in ZnO, though changes over 0.2 eV within a host all had the right sign. Ten widths in GaN were within 11% on average, but their order was unreliable.", "cross_sections": "Missed badly. 30 of 44 got a value. The 16 that release under three times their relaxation energy were off by a median factor of 10, and by up to 10⁵. The other 14 were off by a median factor of about 6,000, and by up to 10¹⁰ or more, nearly all too low, as were all 7 at attractive centres.", "barriers": "Missed. The cross-sections' own had a value for only 11, which missed by 0.02 eV on average, or as much as their size. Of the 16 classical barriers on the curves, 8 were under 0.1 eV, and the rest were 0.12 to 2.3 eV. So a high barrier or a small cross-section here doesn't show that the real capture is slow."}, "known_error": "A random sample, of 69 levels of 25 defects, was repeated in HSE06 in a cell about twice as large, at one k-point. In gaps over 2 eV the levels moved by 0.3% of the gap on average, the relaxation energies by 1.5% of their mean and the barriers by 5% of theirs. In narrower gaps those were 1.3%, 7% and 27%, the last mostly in a few cases. Cross-sections typically moved under twofold, but at worst by over 10⁵ (in Ge). By the later, fuller set of those repeats, about one in nine distances between the minima, and one in seven Huang–Rhys factors, moved by 10% or more. Searching 26 crossings in all coordinates changed their barriers by about 20% of their mean, and lowered 5 by over 0.1 eV. In a small cell, VASP's HSE06 repeated 172 sums of the two relaxation energies to 0.3% of their mean in the wider gaps, and to 0.5% in the narrower. In one more it ended in another electronic state, and was 55% higher. A barrier that rests on an extended curve is rough. Searching 47 defects again, with three times the random moves, found a state that was over 0.1 eV lower at 5 of their 154 stable charges (3%), all in oxides.", "definitions": "Q is the mass-weighted distance along the straight line from the higher charge's minimum (x = 0) to the lower's (x = 1). A charge's relaxation energy is its energy at the other's structure above its own minimum. Its phonon energy is from the cell's curvature along Q about that minimum, and its Huang–Rhys factor counts the phonons in its relaxation. A barrier on the curves is the least classical energy at which the two states meet, with the carrier at its band's edge. Tunnelling or a crossing off the line can make a real activation energy far lower, and a repulsive centre's field adds to it. Marcus's is (released − λ)²/4λ, for the mean relaxation energy λ, where the two are within twofold. A capture is inverted if it releases more than the final charge's relaxation energy. Light's energies are vertical ones, between the level and that band's edge. They're given where they lie in the gap and both charges keep the carrier on the defect, and don't show that it glows. A width is at half height, for a Gaussian. It takes one vibration along the line for all those in the cell, and so is narrower than they would give wherever soft and stiff ones both take part. A cross-section is for direct capture by many phonons alone, into one final structure, and is the coefficient over √(3kT/m), with the density-of-states mass. It leaves out capture through excited or hydrogen-like states, other vibrations, Auger capture and light, so a real one can be far larger. The carrier is taken to be in its band, though many oxides trap holes by themselves. A host's atom between the sites, with an empty site beside it, has sometimes just swung aside by about 1 Å, with its bonds whole. A small v is a vacancy.", "band_gap_eV": {"HSE06": 3.21, "DD-r²SCAN": 3.69, "HISS": 4.06, "r²SCAN": 2.36}, "level_above_valence_band_eV": {"HSE06": 1.12, "DD-r²SCAN": 1.34, "HISS": 1.4, "r²SCAN": 0.48}, "distance_between_the_minima_u½Å": {"HSE06": 1.46, "DD-r²SCAN": 1.5, "HISS": 1.45, "r²SCAN": 1.49}, "longest_move_of_an_atom_Å": {"HSE06": 0.07, "DD-r²SCAN": 0.06, "HISS": 0.07, "r²SCAN": 0.07}, "part_of_each_relaxation_energy_from_ions_beyond_the_cell_eV": 0.14, "states": [{"charge": 2, "net_spin_μB": 3, "structure_in_HSE06": "One Co lies between the sites, with 6 N at 2.04 to 2.41 Å and 6 Ga at 2.32 to 2.59 Å. Only an atom's twelve nearest neighbours are counted, and others may be as near as the last.", "relaxation_energy_eV": {"HSE06": 0.61, "DD-r²SCAN": 0.63, "HISS": 0.66, "r²SCAN": 0.53}, "phonon_energy_meV": {"HSE06": 43, "DD-r²SCAN": 43, "HISS": 46, "r²SCAN": 39}, "Huang_Rhys_factor": {"HSE06": 12.0, "DD-r²SCAN": 13.0, "HISS": 13.0, "r²SCAN": 12.0}}, {"charge": 1, "net_spin_μB": 2, "structure_in_HSE06": "One Co lies between the sites, with 6 N at 2.13 to 2.41 Å and 6 Ga at 2.26 to 2.56 Å. Only an atom's twelve nearest neighbours are counted, and others may be as near as the last.", "relaxation_energy_eV": {"HSE06": 0.61, "DD-r²SCAN": 0.63, "HISS": 0.67, "r²SCAN": 0.54}, "phonon_energy_meV": {"HSE06": 43, "DD-r²SCAN": 43, "HISS": 46, "r²SCAN": 39}, "Huang_Rhys_factor": {"HSE06": 12.0, "DD-r²SCAN": 13.0, "HISS": 13.0, "r²SCAN": 12.0}}], "electron_capture": {"reaction": "Co_i(+2) + e⁻ → Co_i(+1)", "centre": "attractive", "energy_released_eV": {"HSE06": 2.09, "DD-r²SCAN": 2.35, "HISS": 2.66, "r²SCAN": 1.89}, "Marcus's_barrier_eV": {"HSE06": 0.91, "DD-r²SCAN": 1.19, "HISS": 1.49, "r²SCAN": 0.86}, "emitted_light_eV": {"HSE06": 1.48, "DD-r²SCAN": 1.73, "HISS": 1.99, "r²SCAN": 1.35}, "its_width_at_0_K_eV": {"HSE06": 0.42, "DD-r²SCAN": 0.43, "HISS": 0.45, "r²SCAN": 0.39}, "absorbed_light_that_frees_the_carrier_eV": {"HSE06": 2.7, "DD-r²SCAN": 2.98, "HISS": 3.32}, "doubts_on_the_cross_section": "In HSE06 the capture releases over three times its relaxation energy, where one vibration gives far too little, and other routes usually take over. An attractive centre often captures much faster through its hydrogen-like states.", "direct_multiphonon_cross_section_at_300_K_cm²": {"HSE06": 9.9e-22, "DD-r²SCAN": 1.1e-23, "HISS": "under 1e-24", "r²SCAN": 3.6e-21}, "in_HSE06": {"coupling_eV_per_u½Å": 0.021, "coupling_taken_at": "Co_i(+1)", "Sommerfeld_factor_at_300_K": 15.0, "coefficient_at_300_K_cm³_per_s": 2.6e-14, "cross_section_cm²": {"150 K": 3.2e-22, "450 K": 5.8e-21}, "its_activation_energy_near_300_K_eV": 0.09}}, "hole_capture": {"reaction": "Co_i(+1) + h⁺ → Co_i(+2)", "centre": "repulsive", "energy_released_eV": {"HSE06": 1.12, "DD-r²SCAN": 1.34, "HISS": 1.4, "r²SCAN": 0.48}, "barrier_on_the_curves_eV": {"r²SCAN": 0.0}, "Marcus's_barrier_eV": {"HSE06": 0.11, "DD-r²SCAN": 0.2, "HISS": 0.21, "r²SCAN": 0.0}, "emitted_light_eV": {"HSE06": 0.52, "DD-r²SCAN": 0.71, "HISS": 0.74}, "its_width_at_0_K_eV": {"DD-r²SCAN": 0.43, "HISS": 0.45}, "absorbed_light_that_frees_the_carrier_eV": {"HSE06": 1.73, "DD-r²SCAN": 1.97, "HISS": 2.07, "r²SCAN": 1.02}, "doubts_on_the_cross_section": "The coupling along the line is very weak, as it is where symmetry forbids it, so other vibrations, or a band just past the edge, may carry the capture. With the coupling at Co_i(+1) instead, HSE06 gives 1.6e-23 cm².", "direct_multiphonon_cross_section_at_300_K_cm²": {"HSE06": 6.7e-22, "DD-r²SCAN": 1e-22, "HISS": 8.8e-23, "r²SCAN": 7.2e-21}, "its_range_among_the_hybrids_in_decades": 0.9, "in_HSE06": {"coupling_eV_per_u½Å": 0.0004, "coupling_taken_at": "Co_i(+2)", "Sommerfeld_factor_at_300_K": 0.0056, "coefficient_at_300_K_cm³_per_s": 6.7e-15, "cross_section_cm²": {"150 K": 9.1e-23, "450 K": 2e-21}, "its_activation_energy_near_300_K_eV": 0.07}}, "agreement_between_methods": {"the_level_lies": {"in the gap's lower half": "HSE06, DD-r²SCAN, HISS and r²SCAN"}, "the_lower_barrier_on_the_curves_is": {"the hole's": "HSE06, DD-r²SCAN, HISS and r²SCAN"}, "the_electron's_capture_is": {"inverted": "HSE06, DD-r²SCAN, HISS and r²SCAN"}, "the_hole's_capture_is": {"inverted": "HSE06, DD-r²SCAN and HISS", "not inverted": "r²SCAN"}, "range_of_λ_among_the_hybrids_as_percent_of_its_mean": 9}, "atoms_in_HSE06": {"orbital_that_takes_the_carrier": "By Löwdin's projections at x = 0.5 and one k-point, which can make like atoms differ, it has 87% on Co1 (mostly d), and 0% on the half of the atoms that is furthest from the defect.", "bonds_and_near_distances_that_change_most_Å_from_+2_to_+1": ["N1–Co1 2.042 → 2.129", "N2–Co1 2.044 → 2.130", "N3–Co1 2.045 → 2.130", "Ga3–Co1 2.324 → 2.259", "Ga2–Co1 2.323 → 2.259", "Ga1–Co1 2.322 → 2.258"], "columns": "atom | place at x = 0, in Å from the defect's middle | move to x = 1, in Å | moments at x = 0 and 1, in μB | Bader charges likewise", "nearest_atoms": ["Co1 | 0.00 0.00 0.00 | 0.00 0.00 -0.05 | 2.47 1.77 | 1.03 0.56", "N1 | 0.00 1.80 0.95 | 0.00 0.06 0.03 | 0.07 0.01 | -1.68 -1.69", "N2 | -1.57 -0.90 0.95 | -0.05 -0.03 0.03 | 0.07 0.01 | -1.68 -1.69", "N3 | 1.57 -0.90 0.96 | 0.05 -0.03 0.02 | 0.07 0.01 | -1.68 -1.69", "Ga2 | 0.00 2.04 -1.12 | 0.00 -0.02 0.05 | 0.01 0.00 | 1.64 1.63"]}, "curves_in_HSE06": {"columns": "x | Q in u½Å | the cell's energy in eV above its own minimum, of Co_i(+2) | of Co_i(+1). Brackets mark a point that the curve leaves out, as one charge's electrons are changing their state there or before it, and a dash one that wasn't obtained.", "points": ["-2.34 | -3.40 | 2.602 | 4.923", "-1.72 | -2.50 | 1.402 | 3.317", "-1.13 | -1.64 | 0.602 | 2.058", "-0.55 | -0.80 | 0.141 | 1.099", "0.00 | 0.00 | 0.000 | 0.462", "0.25 | 0.36 | 0.029 | 0.261", "0.50 | 0.73 | 0.116 | 0.116", "0.75 | 1.09 | 0.261 | 0.029", "1.00 | 1.46 | 0.463 | 0.000", "1.55 | 2.25 | 1.103 | 0.142", "2.13 | 3.10 | 2.070 | 0.602", "2.71 | 3.95 | 3.349 | 1.402", "3.33 | 4.84 | (4.203) | 2.602"]}, "host_crystal": {"primitive_cell_Å": ["3.1839 0.0000 0.0000", "-1.5920 2.7574 0.0000", "0.0000 0.0000 5.1846"], "supercell_matrix": [[3, -1, 1], [-2, -3, 2], [1, -2, -2]], "nearest_image_Å": 12.6, "means_over_directions_in_r²SCAN": {"optical_permittivity": 5.43, "static_permittivity": 9.95, "mean_longitudinal_optical_phonon_meV": 91}, "masses_of_one_band_and_valley_in_HSE06": {"electron": {"density_of_states": 0.2, "harmonic_mean": 0.2}, "hole": {"density_of_states": 1.4, "harmonic_mean": 0.51}}}, "run_times": ["HSE06 relaxation and search for lower electronic states in our DFT code, 3 runs (157 atoms): 23 to 39 s each on one H100.", "HSE06 in our DFT code: both charges' relaxations, the points of both curves, and the searches for lower electronic states (157 atoms): 327 s on one H100.", "HSE06 relaxation of the perfect supercell, and band edges in the primitive cell, in our DFT code (156 atoms): 19 s on one H200.", "HSE06 electron–phonon couplings with the band edges in our DFT code (157 atoms): 185 s on one H100.", "DD-r²SCAN in our DFT code: both charges' relaxations, the points of both curves, and the searches for lower electronic states (157 atoms): 311 s on one H100.", "DD-r²SCAN relaxation of the perfect supercell, and band edges in the primitive cell, in our DFT code (156 atoms): 17 s on one H200.", "HISS in our DFT code: both charges' relaxations, the points of both curves, and the searches for lower electronic states (157 atoms): 302 s on one H100.", "HISS relaxation of the perfect supercell, and band edges in the primitive cell, in our DFT code (156 atoms): 28 s on one H200.", "r²SCAN in our DFT code: both charges' relaxations, the points of both curves, and the searches for lower electronic states (157 atoms): 1,692 s on 32 vCPUs (Intel Xeon).", "r²SCAN relaxation of the perfect supercell, and band edges in the primitive cell, in our DFT code (156 atoms): 12 s on one H200."]}